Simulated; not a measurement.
{"formula": "K2ZnSb(SH)S3", "space_group": "P-1", "property": "elastic stiffness", "method": {"name": "r²SCAN, from the stresses under strains of about 1% with the atoms relaxed, at 0 K", "program": "dft", "known_error": "In our tests of r²SCAN on semiconductors and insulators without moments, the bulk modulus was typically 6% from the measured one (167 crystals), and the shear modulus 4%, mostly too high (57)."}, "notes": ["The constants are the independent ones, in Voigt's notation, with x along a and y in the plane of a and b.", "The first three moduli are a polycrystal's, as Hill's means of Reuss's and Voigt's bounds, and they give the sound speeds and the Debye temperature. The hydrostatic bulk modulus is a single crystal's, in the limit of zero pressure. The minimum conductivity is Cahill's estimate of what vibrations alone would carry in the same solid fully disordered, at high temperature, and isn't the crystal's.", "An elastically stable crystal can still have unstable vibrations.", "The values leave out spin–orbit coupling.", "The remaining notes are on the crystal's structure and ground state.", "The gap in r²SCAN is typically 20 to 30% too narrow, by our tests."], "structure": {"cell": {"a": 7.101, "b": 7.383, "c": 8.703, "alpha": 78.2, "beta": 89.04, "gamma": 86.51}, "sites": [["K", "2i", 0.205, 0.154, 0.0563], ["K", "2i", 0.268, 0.8866, 0.5828], ["Zn", "2i", 0.2617, 0.6241, 0.2147], ["Sb", "2i", 0.2523, 0.395, 0.6188], ["H", "2i", 0.4009, 0.6319, 0.9069], ["S", "2i", 0.0062, 0.8049, 0.2948], ["S", "2i", 0.2192, 0.6129, 0.9501], ["S", "2i", 0.3041, 0.3216, 0.3589], ["S", "2i", 0.4956, 0.1804, 0.7573]], "relaxed_in": "r²SCAN", "starting_structure": "a calculated one from the Open Quantum Materials Database"}, "values": {"bulk_modulus_GPa": 22.0, "shear_modulus_GPa": 12.5, "young_modulus_GPa": 31.5, "poisson_ratio": 0.26, "elastically_stable": true, "elastic_constants_GPa": {"C11": 58.4, "C12": 11.2, "C13": 9.8, "C22": 36.7, "C23": 11.3, "C33": 42.3, "C44": 10.3, "C55": 10.6, "C66": 9.7, "C14": 1.6, "C15": -1.0, "C16": -2.3, "C24": -0.8, "C25": -0.1, "C26": -1.8, "C34": 1.0, "C35": 0.8, "C36": -0.2, "C45": -0.4, "C46": 0.6, "C56": -0.1}, "density_g_per_cm3": 2.94, "hydrostatic_bulk_modulus_GPa": 21.7, "bulk_modulus_bounds_GPa": [21.7, 22.4], "shear_modulus_bounds_GPa": [11.9, 13.1], "universal_anisotropy_index": 0.56, "bulk_over_shear_modulus": 1.76, "young_moduli_along_x_y_z_GPa": [53.2, 32.0, 37.9], "linear_compressibilities_along_x_y_z_per_TPa": [11.1, 19.2, 16.0], "longitudinal_sound_speed_km_per_s": 3.63, "transverse_sound_speed_km_per_s": 2.06, "mean_sound_speed_km_per_s": 2.29, "debye_temperature_K": 234, "minimum_lattice_thermal_conductivity_W_per_m_K": 0.51}, "ground_state": {"method": "r²SCAN", "program": "dft", "energy_above_hull_meV_per_atom": 0, "magnetic_order": "none"}, "run_times": {"this_property": ["r²SCAN relaxation in a fixed cell for the elastic constants, 13 runs (18 atoms, 48 k-points): from 18 s (4 steps) to 42 s (6 steps) on 16 vCPUs (AMD EPYC), summing to 5.9 min."]}}